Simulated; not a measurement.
{"formula": "InP", "space_group": "F-43m", "property": "a dopant's or impurity's charge states, levels and formation energy", "of": {"defect": "interstitial Ta"}, "series": ["Guests between the atoms in InP (F-43m)", "Ta between the atoms in different crystals"], "results": {"r²SCAN+rVV10": {"method": {"name": "r²SCAN+rVV10 supercell at one k-point, searched from several starting structures in PBEsol, with more supplied afterwards, corrected for its size, and set against HSE06's band edges, with the energies of the states that are stable or nearly so from a larger supercell of 128 atoms at four k-points", "program": "VASP 6.6.1 for the supercells and the alignment of the band edges, and our DFT code for the host's permittivities, gap in HSE06 and competing phases, with our own scripts for the search, the relaxations and the size correction", "known_error": "As it's run here, against 10 measured levels of interstitials (all in Si or Ge), this method was 0.08 eV off on average, or 7% of the gap (18% at worst), where guessing mid-gap is 27% off. Any that it didn't find in the gap (2) count as at its edge. That passed our mark. As it's run here, against 33 measured levels of 4d and 5d metals on a site (21 in Si or Ge), this method was 0.18 eV off on average, or 14% of the gap (35% at worst), and mostly too high, where guessing mid-gap is 26% off. Any that it didn't find in the gap (5) count as at its edge. That passed our mark. The tests of the method as it's run here weren't blind: the calculation, and our rules for which values count, were refined after results on those cases had been seen, though nothing was fitted to them. Formation energies were checked only for 8 interstitial 3d metals in Si, and were 0.43 eV (16%) from measured ones on average, and mostly too low.", "formation_energies": "They are VASP's, all lowered by 0.03 eV, which is our DFT code's difference from it on single points at a charge of +1, each with its own elements. That is because VASP's PAW files here are lighter."}, "values": {"host_band_gap_in_HSE06_eV": 1.42, "stable_charges": null, "transition_levels": null, "formation_energy_with_fermi_level_at_valence_band_top_eV": {"+4": null}, "formation_energy_with_fermi_level_in_mid_gap_eV": null, "growth_for_these_energies": {"favours_the_defect": "most", "chemical_potentials_from_elements_at_0_K_eV": {"Ta": -1.38}, "in_equilibrium_with": ["elemental In", "solid TaP from the Materials Project"]}, "unpaired_electrons": {"+4": 1}}, "bader_charges": {"method": "Bader's partition of r²SCAN+rVV10's density in our DFT code, on VASP's structures and spins, in units of e. They are usually much smaller than formal charges.", "by_the_cell's_charge": {"+5": {"guest": 1.62, "nearest_neighbours": [{"element": "P", "count": 4, "mean_charge": -1.01, "in_the_perfect_crystal": -0.97}]}, "+2": {"guest": 1.2, "nearest_neighbours": [{"element": "P", "count": 4, "mean_charge": -1.04, "in_the_perfect_crystal": -0.97}]}, "+1": {"guest": 1.35, "nearest_neighbours": [{"element": "In", "count": 1, "mean_charge": 0.6, "in_the_perfect_crystal": 0.97}, {"element": "P", "count": 4, "mean_charge": -1.03, "in_the_perfect_crystal": -0.97}]}}}, "second_code": {"method": "Our DFT code repeated the stable states in r²SCAN+rVV10 as single points on VASP's structures and spins, with its own PAW files and its own energies of the elements. It then searched each for a lower electronic state, with the spin free and the atoms held. The structures, the band edges, any change in a larger supercell and any hydrogen-like estimate are taken from the first calculation, so those aren't checked. For a localised carrier only the closed shell at its structure was repeated, since its energy is taken from that.", "search_by_charge": {"+5": "It found no state more than 0.05 eV lower.", "+2": "It found no state more than 0.05 eV lower.", "+1": "It found no state more than 0.05 eV lower."}}}, "HSE06": {"method": {"name": "HSE06 supercell at one k-point, with the atoms relaxed from where r²SCAN+rVV10 left them after a search in PBEsol, and from the structures that were supplied afterwards, and corrected for its size, with r²SCAN+rVV10's changes of energy in a larger supercell of 128 atoms at four k-points", "program": "Our DFT code, after the semilocal runs in VASP 6.6.1, with our own scripts for the search, the relaxations and the size correction", "known_error": "As it's run here, against 9 measured levels of interstitials (all in Si or Ge), this method was 0.13 eV off on average, or 12% of the gap (28% at worst), where guessing mid-gap is 26% off. Any that it didn't find in the gap (2) count as at its edge. That missed our pass mark, since it lacked over a fifth of the levels. It gave no value for 1 more. As it's run here, against 33 measured levels of 4d and 5d metals on a site (21 in Si or Ge), this method was 0.12 eV off on average, or 10% of the gap (32% at worst), and mostly too high, where guessing mid-gap is 26% off. Any that it didn't find in the gap (6) count as at its edge. That passed our mark. The tests of the method as it's run here weren't blind: the calculation, and our rules for which values count, were refined after results on those cases had been seen, though nothing was fitted to them."}, "values": {"host_band_gap_eV": 1.42, "stable_charges": [5, 4, 3, 2, 1, 0], "further_charges_may_be_stable": true, "transition_levels": [{"charges": "+5/+4", "above_valence_band_eV": 0.22, "below_conduction_band_eV": 1.2}, {"charges": "+4/+3", "above_valence_band_eV": 0.62, "below_conduction_band_eV": 0.8}, {"charges": "+3/+2", "above_valence_band_eV": 0.63, "below_conduction_band_eV": 0.78}, {"charges": "+2/+1", "above_valence_band_eV": 0.75, "below_conduction_band_eV": 0.66}, {"charges": "+1/0", "above_valence_band_eV": null, "below_conduction_band_eV": null}], "capture_of_a_carrier": {"check_of_the_relaxation_energy": {"method": "r²SCAN+rVV10 in VASP, on its own structures, corrected for each cell's size", "in_the_first_supercell_at_one_k_point_eV": 0.22, "in_128_atoms_with_four_k_points_eV": 0.13, "note": "If the defect's level is nearly degenerate, those four can hide a real Jahn–Teller distortion, and that cell's value may itself be too low."}, "doubt": "In r²SCAN+rVV10 a larger supercell with four k-points makes the relaxation energy 41% lower. If the defect's level is nearly degenerate, those four can hide a real Jahn–Teller distortion, and that cell's value may itself be too low. Neither cell's value is known to be right. This capture's own is the first cell's, so it and the distance, Huang–Rhys factor, barrier and emission that go with it can't be trusted. The zero-phonon line doesn't depend on it.", "charge_before": 1, "captures": "hole", "zero_phonon_line_eV": 0.75, "relaxation_energy_eV": 0.3, "mean_phonon_energy_meV": null, "huang_rhys_factor": null, "classical_barrier_to_nonradiative_capture_eV": null, "emission_peak_if_radiative_eV": null, "emission_width_at_300_K_eV": null}}}, "DD-RSH-CAM": {"method": {"name": "DD-RSH-CAM supercell at one k-point, with the atoms relaxed from where r²SCAN+rVV10 left them after a search in PBEsol, and from the structures that were supplied afterwards, and corrected for its size, with r²SCAN+rVV10's changes of energy in a larger supercell of 128 atoms at four k-points", "program": "Our DFT code, after the semilocal runs in VASP 6.6.1, with our own scripts for the search, the relaxations and the size correction", "known_error": "As it's run here, against 9 measured levels of interstitials (all in Si or Ge), this method was 0.23 eV off on average, or 20% of the gap (54% at worst), and mostly too high, where guessing mid-gap is 26% off. Any that it didn't find in the gap (2) count as at its edge. That missed our pass mark, since it lacked over a fifth of the levels. It gave no value for 1 more. As it's run here, against 31 measured levels of 4d and 5d metals on a site (21 in Si or Ge), this method was 0.17 eV off on average, or 13% of the gap (32% at worst), and mostly too high, where guessing mid-gap is 25% off. Any that it didn't find in the gap (6) count as at its edge. That passed our mark. It gave no value for 2 more. The tests of the method as it's run here weren't blind: the calculation, and our rules for which values count, were refined after results on those cases had been seen, though nothing was fitted to them."}, "values": {"host_band_gap_eV": 1.45, "stable_charges": [5, 4, 3, 2, 1, 0], "further_charges_may_be_stable": true, "transition_levels": [{"charges": "+5/+4", "above_valence_band_eV": 0.24, "below_conduction_band_eV": 1.21}, {"charges": "+4/+3", "above_valence_band_eV": 0.65, "below_conduction_band_eV": 0.8}, {"charges": "+3/+2", "above_valence_band_eV": 0.66, "below_conduction_band_eV": 0.79}, {"charges": "+2/+1", "above_valence_band_eV": 0.78, "below_conduction_band_eV": 0.67}, {"charges": "+1/0", "above_valence_band_eV": null, "below_conduction_band_eV": null}], "capture_of_a_carrier": {"check_of_the_relaxation_energy": {"method": "r²SCAN+rVV10 in VASP, on its own structures, corrected for each cell's size", "in_the_first_supercell_at_one_k_point_eV": 0.22, "in_128_atoms_with_four_k_points_eV": 0.13, "note": "If the defect's level is nearly degenerate, those four can hide a real Jahn–Teller distortion, and that cell's value may itself be too low."}, "doubt": "In r²SCAN+rVV10 a larger supercell with four k-points makes the relaxation energy 41% lower. If the defect's level is nearly degenerate, those four can hide a real Jahn–Teller distortion, and that cell's value may itself be too low. Neither cell's value is known to be right. This capture's own is the first cell's, so it and the distance, Huang–Rhys factor, barrier and emission that go with it can't be trusted. The zero-phonon line doesn't depend on it.", "charge_before": 1, "captures": "hole", "zero_phonon_line_eV": 0.78, "relaxation_energy_eV": 0.32, "mean_phonon_energy_meV": null, "huang_rhys_factor": null, "classical_barrier_to_nonradiative_capture_eV": null, "emission_peak_if_radiative_eV": null, "emission_width_at_300_K_eV": null}}}}, "agreement": "The functionals HSE06 and DD-RSH-CAM agree that this defect can turn positive (a donor level), and that it is stable at a charge of +5, +4, +3, +2, +1 and 0. A level counts here however deep it is, and needn't dope the crystal. Further charges may be stable in each. The defect has no settled list of charges in r²SCAN+rVV10. Of the levels that can be compared, (+5/+4) differs most: HSE06 and DD-RSH-CAM put it 15% and 17% of the way up their gaps, and differ by 2% of the gap. Levels that aren't settled in r²SCAN+rVV10, HSE06 and DD-RSH-CAM are left out of this comparison, and may differ more. These results aren't independent: they share the structures that were supplied, the hybrids otherwise start from r²SCAN+rVV10's structures and spins, or from each other's, and try no other charge, and r²SCAN+rVV10 takes HSE06's band edges.", "formation_energy_from_the_elements_in_mid_gap": {"about": "The guest comes from its element at 0 K, and any atom that it replaces returns to its own, so no compound limits their chemical potentials. The Fermi level is in the middle of HSE06's gap, and each method has its own lowest charge there. The elements have r²SCAN's structures and magnetic orders in each method, but for weak moments and moves worth under 0.05 eV, and any change that r²SCAN found in a larger supercell is added in each. Unless it's noted otherwise, the r²SCAN and rev-vdW-DF2 values are VASP's, shifted by our DFT code's difference from it on single points in r²SCAN. The HSE06 value comes from the same code and supercells as its levels, with no dispersion forces. The rev-vdW-DF2 value comes from single points in VASP on r²SCAN's structures and spins, at each charge within 0.5 eV of the lowest in r²SCAN. HSE06's and rev-vdW-DF2's formation energies haven't been checked against measurements. HSE06's value rests on elemental Ta, and a hybrid is poorly suited to a metal with partly filled d bands.", "r²SCAN+rVV10": {"no_value": "It isn't settled in this method."}, "HSE06": {"program": "our DFT code", "charge": 2, "energy_eV": 3.67, "by_charge_with_fermi_level_at_valence_band_top_eV": {"+5": 0.78, "+4": 1.0, "+3": 1.62, "+2": 2.25, "+1": 3.0}}, "rev-vdW-DF2": {"no_value": "It isn't settled in this method."}}, "explaining_quantities": {"about": "These are for the first supercell, and the charges that came out stable, except those whose energy is only an estimate. Each functional relaxes from the last one's structure, and stops once it's predicted to gain under 8 meV more (16 in r²SCAN, after its first step), so distances may be a few hundredths of an Å off its own minimum, or still the last one's. One k-point can split bonds that should be equal, by as much as 6% for a soft centre in a narrow gap, and so a splitting of that size doesn't show a real distortion. A guest's move off its site may be false too. Orbitals are Kohn–Sham ones at the supercell's one k-point, which misses the band edges, and count from that functional's own valence-band top with no correction for the cell's charge, so they aren't transition levels. The nearest atoms needn't all be bonded.", "host_band_edges_on_r²SCAN+rVV10's_structure_with_the_mean_potentials_aligned": {"r²SCAN+rVV10": {"valence_band_top_eV": 0.0, "conduction_band_bottom_eV": 1.06}, "HSE06": {"valence_band_top_eV": -0.24, "conduction_band_bottom_eV": 1.18}}, "host_static_permittivity_in_r²SCAN_principal_values": [12.5, 12.5, 12.5], "r²SCAN+rVV10": {"moments_and_shares": "within VASP's atomic spheres", "by_charge": {"+5": {"is_settled": false, "nearest_atoms_Å": {"P": [2.41, 2.41, 2.42, 2.42]}, "largest_move_of_a_host_atom_Å": 0.27, "the_cell's_moment_μB": 0, "highest_filled_orbital": {"eV": -0.34, "percent_on_the_guest": 2}, "lowest_empty_orbital": {"eV": 0.63, "percent_on_the_guest": 42}}, "+4": {"is_settled": false, "nearest_atoms_Å": {"P": [2.4, 2.41, 2.44, 2.44]}, "largest_move_of_a_host_atom_Å": 0.28, "percent_of_the_trapped_carrier_on_the_guest": 43}, "+2": {"is_settled": false, "nearest_atoms_Å": {"P": [2.38, 2.41, 2.55, 2.56]}, "largest_move_of_a_host_atom_Å": 0.25, "the_cell's_moment_μB": 1, "moment_on_the_guest_μB": 0.36, "highest_filled_orbital": {"eV": 0.99, "percent_on_the_guest": 46}, "lowest_empty_orbital": {"eV": 1.43, "percent_on_the_guest": 40}}, "+1": {"is_settled": false, "nearest_atoms_Å": {"P": [2.45, 2.48, 2.48, 2.48], "In": [2.72]}, "largest_move_of_a_host_atom_Å": 2.81, "the_cell's_moment_μB": 2, "moment_on_the_guest_μB": 1.01, "highest_filled_orbital": {"eV": 0.71, "percent_on_the_guest": 63}, "lowest_empty_orbital": {"eV": 1.69, "percent_on_the_guest": 34}}}}, "HSE06": {"moments_and_shares": "Hirshfeld's and Voronoi's, in our DFT code", "by_charge": {"+5": {"no_atom_moved_in_this_functional": true, "nearest_atoms_Å": {"P": [2.41, 2.41, 2.42, 2.42]}, "largest_move_of_a_host_atom_Å": 0.27, "the_cell's_moment_μB": 0, "highest_filled_orbital": {"eV": -0.4, "percent_on_the_guest": 1}, "lowest_empty_orbital": {"eV": 1.08, "percent_on_the_guest": 27}}, "+4": {"no_atom_moved_in_this_functional": true, "nearest_atoms_Å": {"P": [2.41, 2.42, 2.44, 2.44]}, "largest_move_of_a_host_atom_Å": 0.27, "the_cell's_moment_μB": 1, "moment_on_the_guest_μB": 0.43, "highest_filled_orbital": {"eV": 0.54, "percent_on_the_guest": 30}, "lowest_empty_orbital": {"eV": 1.36, "percent_on_the_guest": 27}}, "+3": {"no_atom_moved_in_this_functional": true, "nearest_atoms_Å": {"P": [2.39, 2.4, 2.47, 2.47]}, "largest_move_of_a_host_atom_Å": 0.28, "the_cell's_moment_μB": 0, "highest_filled_orbital": {"eV": 0.85, "percent_on_the_guest": 29}, "lowest_empty_orbital": {"eV": 1.73, "percent_on_the_guest": 26}}, "+2": {"no_atom_moved_in_this_functional": true, "nearest_atoms_Å": {"P": [2.38, 2.41, 2.55, 2.56]}, "largest_move_of_a_host_atom_Å": 0.25, "the_cell's_moment_μB": 1, "moment_on_the_guest_μB": 0.44, "highest_filled_orbital": {"eV": 1.07, "percent_on_the_guest": 30}, "lowest_empty_orbital": {"eV": 1.9, "percent_on_the_guest": 24}}, "+1": {"nearest_atoms_Å": {"P": [2.46, 2.49, 2.49, 2.49], "In": [2.71]}, "largest_move_of_a_host_atom_Å": 2.81, "the_cell's_moment_μB": 2, "moment_on_the_guest_μB": 1.26, "highest_filled_orbital": {"eV": 0.7, "percent_on_the_guest": 47}, "lowest_empty_orbital": {"eV": 2.15, "percent_on_the_guest": 5}}}}, "DD-RSH-CAM": {"moments_and_shares": "Hirshfeld's and Voronoi's, in our DFT code", "by_charge": {"+5": {"no_atom_moved_in_this_functional": true, "nearest_atoms_Å": {"P": [2.41, 2.41, 2.42, 2.42]}, "largest_move_of_a_host_atom_Å": 0.27, "the_cell's_moment_μB": 0, "highest_filled_orbital": {"eV": -0.39, "percent_on_the_guest": 1}, "lowest_empty_orbital": {"eV": 1.18, "percent_on_the_guest": 27}}, "+4": {"no_atom_moved_in_this_functional": true, "nearest_atoms_Å": {"P": [2.41, 2.42, 2.44, 2.44]}, "largest_move_of_a_host_atom_Å": 0.27, "the_cell's_moment_μB": 1, "moment_on_the_guest_μB": 0.44, "highest_filled_orbital": {"eV": 0.51, "percent_on_the_guest": 30}, "lowest_empty_orbital": {"eV": 1.46, "percent_on_the_guest": 26}}, "+3": {"no_atom_moved_in_this_functional": true, "nearest_atoms_Å": {"P": [2.39, 2.4, 2.47, 2.47]}, "largest_move_of_a_host_atom_Å": 0.28, "the_cell's_moment_μB": 0, "highest_filled_orbital": {"eV": 0.82, "percent_on_the_guest": 29}, "lowest_empty_orbital": {"eV": 1.82, "percent_on_the_guest": 25}}, "+2": {"nearest_atoms_Å": {"P": [2.37, 2.4, 2.56, 2.56]}, "largest_move_of_a_host_atom_Å": 0.24, "the_cell's_moment_μB": 1, "moment_on_the_guest_μB": 0.45, "highest_filled_orbital": {"eV": 1.02, "percent_on_the_guest": 30}, "lowest_empty_orbital": {"eV": 1.97, "percent_on_the_guest": 23}}, "+1": {"nearest_atoms_Å": {"P": [2.46, 2.49, 2.49, 2.49], "In": [2.72]}, "largest_move_of_a_host_atom_Å": 2.81, "the_cell's_moment_μB": 2, "moment_on_the_guest_μB": 1.27, "highest_filled_orbital": {"eV": 0.65, "percent_on_the_guest": 46}, "lowest_empty_orbital": {"eV": 2.24, "percent_on_the_guest": 5}}}}}, "structure": {"host": {"relaxed_in": "r²SCAN+rVV10", "relaxed_by": "our DFT code", "cell": {"a": 5.886}, "sites": [["In", "4a", 0, 0, 0], ["P", "4c", 0.25, 0.25, 0.25]], "starting_structure": "a measured one from the Crystallography Open Database"}, "defect_in_r²SCAN+rVV10": {"supercell_vectors_Å": [[-8.829, 0.0, 8.829], [0.0, 8.829, 8.829], [-8.829, 8.829, 0.0]], "the_16_nearest_atoms_from_the_guest_by_charge_Å": {"+5, not settled": [["P", 1.39, -1.39, 1.39], ["P", -1.39, -1.39, -1.39], ["P", 1.39, 1.4, -1.39], ["P", -1.39, 1.4, 1.39], ["In", 0.0, -3.19, 0.0], ["In", 0.0, 0.04, 3.21], ["In", 3.21, 0.04, 0.0], ["In", -3.21, 0.04, -0.01], ["In", -0.02, 0.04, -3.21], ["In", -0.01, 3.22, -0.01], ["P", -4.44, -1.49, 1.49], ["P", 1.49, -1.49, -4.44], ["P", 4.44, -1.5, -1.5], ["P", -1.49, -1.5, 4.44], ["P", -1.51, -4.44, 1.51], ["P", 1.51, -4.44, -1.51]], "+4, not settled": [["P", 1.37, -1.41, 1.36], ["P", -1.37, -1.43, -1.37], ["P", 1.42, 1.38, -1.41], ["P", -1.41, 1.39, 1.42], ["In", -0.01, 3.17, -0.01], ["In", -3.18, 0.03, 0.0], ["In", -0.01, 0.03, 3.18], ["In", 0.0, 0.03, -3.18], ["In", 3.19, 0.02, -0.01], ["In", 0.0, -3.21, -0.01], ["P", 1.5, 4.43, 1.5], ["P", -4.44, -1.5, 1.49], ["P", 1.5, -1.5, -4.45], ["P", -1.51, 4.44, -1.51], ["P", -1.49, -1.51, 4.45], ["P", 4.45, -1.51, -1.51]], "+2, not settled": [["P", 1.35, -1.43, 1.34], ["P", -1.36, -1.45, -1.35], ["P", -1.51, 1.41, 1.51], ["P", 1.52, 1.41, -1.5], ["In", 0.0, 3.02, -0.01], ["In", 0.06, 0.04, -3.12], ["In", -0.08, 0.03, 3.12], ["In", 3.12, 0.03, -0.06], ["In", -3.13, 0.03, 0.06], ["In", -0.01, -3.2, -0.01], ["P", 1.48, 4.4, 1.47], ["P", -1.49, 4.4, -1.48], ["P", 1.48, 1.47, 4.43], ["P", 4.43, 1.48, 1.49], ["P", -1.5, 1.47, -4.43], ["P", -4.43, 1.47, -1.49]], "+1, not settled": [["P", -1.42, 1.41, -1.43], ["P", -1.48, -1.41, 1.4], ["P", 1.41, 1.49, 1.4], ["P", 1.41, -1.41, -1.49], ["In", 1.57, -1.57, 1.56], ["In", -2.89, 2.9, 0.03], ["In", -2.9, -0.04, -2.9], ["In", 0.03, 2.9, -2.9], ["In", -3.0, 0.04, 2.88], ["In", -3.0, -2.89, -0.04], ["In", 2.88, 0.04, -3.01], ["In", -0.03, -2.89, -3.01], ["In", 2.89, 3.01, -0.05], ["In", -0.04, 3.01, 2.89], ["In", -0.36, -3.06, 3.08], ["In", 3.08, -3.06, -0.37]]}}}, "notes": {"on all the methods": ["Charges from +5 to −3 were calculated, in a supercell of 54 atoms whose images lie 12.5 Å apart. There, at one mean-value k-point, away from Γ, VASP relaxed 127 defect structures with PBEsol, and then, with r²SCAN+rVV10, the best at each charge that the defect held. A relaxation stops, often at its first step in the second functional, once it is predicted to gain under 4 meV more in the first or 8 meV in the second (16 after its first step), and that gain is counted. One that runs out of steps may have up to 50 meV left. The size correction (after Kumagai and Oba) uses a static permittivity of 12.5. Of the structures in PBEsol, 72 began from random places, at charges of +5, +4, +3, +2, +1 and 0. Where PBEsol left other forms near the best there, the lowest few were relaxed in r²SCAN+rVV10 too. Last, 13 in PBEsol began from the best structure of a nearby charge. That stage found no clearly lower state that is counted. Since the first supercell's size can decide between close structures, four more of them, at charges of +2, +1 and 0, were relaxed in r²SCAN+rVV10 in a larger one too. Of those, one gave no usable energy. No clearly lower state came of that. Afterwards the best structure was relaxed again in r²SCAN+rVV10 with another net moment: 4 μB at +1 and 0 μB at −1. Such starting structures were picked by the spins that a hybrid or a second code had found in a first pass, by close d orbitals, or by the next charge's new spin. That gave a lower state, in the first supercell by 0.71 eV at −1 (from 2 to 0 μB). After all that, one more structure was supplied, since other runs of ours suggested a lower state or a further stable charge. At +1 there was one that we had reached by relaxations, at this charge or others, from a structure that our searches by DFT had found for another guest in this crystal. That one was relaxed in r²SCAN+rVV10 in the first supercell and, if it was sound there, in the larger one, which decides. That lowered r²SCAN+rVV10's own state by 0.60 eV at +1. Each form that we had reached so was also tried in PBEsol at any nearby charge where it seemed promising, and only the best were supplied.", "But for what was supplied, only its likeliest places and some random ones were calculated, so a lower one may have been missed.", "A guest that takes a host atom's site, and leaves that atom between the others, can count as this defect too, but the search often misses such forms. The values aren't compared with those of the two as separate defects, which may cost less.", "At a charge of +1 it has in effect taken one In's site in the first supercell, so the atom without a site is the host's.", "Only the nearest neighbours are listed, so longer bonds may be left out.", "Every value leaves out spin–orbit coupling, which in r²SCAN+rVV10 narrows the host's gap by 0.03 eV (3%). It is strong in the 5d shell of Ta, so any level or spin that involves that shell is less sure.", "The host was relaxed with its symmetry kept. On a coarser k-mesh that both codes took, VASP's gap with the supercell's PAW files differs from our DFT code's in HSE06 by −0.004 eV (−0.2%), and in DD-RSH-CAM by −0.016 eV (−1.1%).", "DD-RSH-CAM's share of exact exchange comes from the electronic permittivity in r²SCAN, and wasn't made self-consistent. Fitted to the screening in the random-phase approximation on r²SCAN's bands, its inverse range is 1.20 Å⁻¹.", "The search can still miss a lower structure. In 91 settled defects of a random sample, twelve further random starting structures at each charge that they held lowered the least energy at some Fermi level by over 0.1 eV in 11, in r²SCAN's first supercell. The median of those falls was 0.4 eV (17% of the gap), and the largest 1.9 eV. Counting unstable charges too, 27 of 424 states fell by over 0.1 eV. This record's values include no such further random structures.", "To scale any error here, 0.1 eV is 7.1% of this crystal's gap in HSE06. The tests and other runs of ours that the methods' notes cite mostly used earlier builds of the programs."], "on r²SCAN+rVV10": ["Aligned by the mean electrostatic potential, HSE06's valence-band top lies 0.24 eV below r²SCAN+rVV10's, and its conduction-band bottom 0.12 eV above r²SCAN+rVV10's, whose gap is 1.06 eV with the supercell's settings. Unless it is said below, a deep level stays put while those edges move, so its depth changes by that edge's shift.", "With r²SCAN+rVV10, VASP also relaxed the states that are stable or nearly so in a larger supercell, of 128 atoms whose images lie 16.6 Å apart, and corrected them likewise. That changed their energies by −0.35 eV at +5, +0.10 eV at +4, +0.07 eV at +4 with the electron trapped, +0.38 eV at +3, +0.19 eV at +2, +0.09 eV at +1, +0.41 eV at 0 and +0.45 eV at −1. In that cell they and the perfect crystal were last relaxed with four k-points in place of one, which by itself changed their energies by up to 0.17 eV, except that a state with a trapped or a widely spread carrier kept one, and takes that change from a state without it. The results include those changes, while the structures and the relaxation that follows a capture are the first cell's. Any other charge takes the change of the nearest one that was repeated without a trapped carrier. Counting from the valence-band top, the first cell alone gave (+4/+3) unsettled at 0.37 eV; (+3/+1) at 0.77 eV; (+1/0) not settled. Not all of that is settled. A still larger cell might move (+5/+4), (+2/+1) and the formation energy by up to as much again, either way.", "The charges' crossing (+5/+2) lies 0.46 eV above the valence-band top. It isn't known whether the defect can turn negative. It isn't clear whether one of its orbitals shifts with a band edge from r²SCAN to HSE06, which leaves its level (+5/+4) unsettled.", "At a charge of +2, with one unpaired electron and 62% of the atoms' spin on one Ta, it has 4 P at 2.38 to 2.56 Å. At a charge of +1, with two unpaired electrons and 70% of the atoms' spin on one Ta, it has 4 P at 2.45 to 2.48 Å and 1 In at 2.72 Å, and one In atom has moved 2.8 Å away from it. At a charge of +5, it has 4 P at 2.41 Å. At a charge of +4 the defect has the localised electron. 43% of its orbital is on one Ta, with 19% in all on two In, up to 5.2 Å away. The Ta's 4 bonds to P, of 2.41 Å, change by between −0.01 and +0.02 Å. Farther out, two In at 5.27 Å move most, by 0.09 Å inwards.", "At a charge of −1 it or the atoms near it can rearrange, but the best such structure that was found misses being stable by 0.68 eV where it comes nearest: it has 3 P at 2.37 to 2.41 Å and 3 In at 2.88 Å, and one P atom has moved 0.9 Å away from it.", "From its element at 0 K, whatever else that would form, it costs 1.38 eV less.", "The following capture's numbers are only for information, and aren't settled, since the energy of one of its two charges isn't. At a charge of +2 the defect can capture an electron from the conduction-band bottom, which frees 0.75 eV. Its luminescence isn't settled, since too much of its relaxation depends on how the final state lies in the supercell, so these numbers are only for information. The atoms then rearrange, by 48.7 amu^½ Å in mass-weighted distance, and give 0.69 eV to phonons, so the emission peaks at 0.06 eV. Of that relaxation, 0.08 eV is the correction for the cell's size, mostly for the ions' polarisation beyond it. The motion and its forces are only those within the cell. An atom moves by 1.5 Å or more, even to the nearest copy of the final structure. Any error in HSE06's gap passes into these energies. So this capture's relaxation may include a step from one well to another, which one pair of parabolas doesn't describe, and no phonon energy, Huang–Rhys factor, barrier or width is given. The two charges' structures weren't found in matching places and orientations, and copies that are alike in the crystal can differ in energy in this supercell at its one k-point. So the final state was relaxed again from its copy nearest the initial structure, and ended 0.21 eV higher. The relaxation above is to the state as first found, and is unsure by at least that difference, which is 31% of it. The guest has a host atom's site at a charge of +1 but not at +2, so the zero-phonon line and any relaxation energy include that rearrangement, which a capture may not bring about.", "At a charge of −3 at least one starting structure didn't settle, or moved atoms too far out for this cell, and is left out. Where Ta has a partly filled d or f shell, its levels are less sure, since r²SCAN misplaces such a shell. The spin isn't settled, since in the first supercell, with three unpaired electrons the charge of +2 lies only about 0.14 eV higher than with one. At a charge of +5 the correction for the cell's size is 3.8 eV. It takes the charge as a point, and hasn't been tested here at so high a charge, so what rests on that state is less sure than usual.", "These further numbers aren't settled. By r²SCAN+rVV10's own states, at +5, +4, +3, +2, +1, 0, −1, −2 and −3, without the trapped one, (+1/0) lies 0.65 eV inside the conduction band.", "The energy at a charge of +5 turns on whether one of its orbitals shifts with a band edge from r²SCAN to HSE06, so neither that nor its levels are settled. At a charge of +4 the electron settles deeply on Ta, whose empty levels r²SCAN may put far too low, so that charge's energy and levels aren't settled. Whether a charge more positive than +4 is stable isn't known, since that turns on an energy that this method can't give. Whether a charge more negative than +4 is stable isn't known, since that turns on an energy that this method can't give.", "These numbers aren't settled, and are only for information. The charges that came out stable are +5, +4, +2, +1 and 0. With the Fermi level at the valence-band top, the formation energy came out at 2.21 eV at a charge of +5, 2.33 eV at +4, 3.00 eV at +3, 3.59 eV at +2, 4.25 eV at +1, 5.66 eV or less at 0, 7.75 eV at −1, 10.44 eV at −2 and 12.82 eV at −3. A bound isn't a run's energy, but that of the next charge with a weakly bound carrier added. A localised carrier's energy is from an orbital of the distorted cell without it, and moves with its band edge from r²SCAN to HSE06. Counted from the valence-band top, the runs put the level (+5/+4) at 0.12 eV, the level (+4/+2) at 0.63 eV and the level (+2/+1) at 0.66 eV. In mid-gap the formation energy came out at 4.96 eV.", "The chemical potentials rest on energies at 0 K in r²SCAN+rVV10, by our DFT code, of the elements, the host and any competing phases, each relaxed within its symmetry and searched for lower magnetic states in small cells. Those phases were picked from lists of known and predicted crystals by earlier calculations and learned potentials' estimates, so one may have been missed. Unmeasured cells that seem to be only the host with a little of the guest weren't counted."], "on HSE06": ["Our DFT code then relaxed the perfect cell and 17 of the defect's structures in HSE06, on the same lattice but without dispersion forces. The perfect cell's atoms hardly moved. The valence-band top is the perfect cell's highest level, moved by HSE06's step from its k-point to the true top, and the gap of 1.4 eV is HSE06's by our DFT code.", "At each structure's end our DFT code searched for a lower electronic state, with the net spin free. The atoms were held in that search, so it can miss a state that is lower only once they have moved. For the states that count it found none more than 0.03 eV lower.", "Last, this hybrid relaxed the defect straight from each supplied structure. At +1 that gave the state that counts, whose gain on relaxing is from there.", "With r²SCAN+rVV10, VASP also relaxed the states that are stable or nearly so in a larger supercell, of 128 atoms whose images lie 16.6 Å apart, and corrected them likewise. That changed their energies by −0.35 eV at +5, +0.07 eV at +4, +0.38 eV at +3, +0.19 eV at +2, +0.09 eV at +1, +0.41 eV at 0 and +0.45 eV at −1. In that cell they and the perfect crystal were last relaxed with four k-points in place of one, which by itself changed their energies by up to 0.17 eV, except that a state with a trapped or a widely spread carrier kept one, and takes that change from a state without it. HSE06 wasn't run in that cell, and its energies at those charges are given the same changes. A still larger cell might move a level by up to as much again, either way. Any other charge takes the change of the nearest one that was repeated without a trapped carrier. Where its own electron is spread and not trapped, that state takes the change of the one without it.", "As the Fermi level rises through the gap, the defect's charge goes from +5 to +4, then +3, then +2, then +1, then 0. (+5/+4) lies 0.22 eV above the valence-band top and 1.20 eV below the conduction-band bottom. (+4/+3) lies 0.62 eV above the valence-band top and 0.80 eV below the conduction-band bottom. (+3/+2) lies 0.63 eV above the valence-band top and 0.78 eV below the conduction-band bottom. (+2/+1) lies 0.75 eV above the valence-band top and 0.66 eV below the conduction-band bottom. (+1/0) isn't settled: at a charge of 0, a further electron may well be held like the one before it, but this method can't show by how much. It isn't known whether the defect can turn negative.", "Counting from the valence-band top, the study from r²SCAN+rVV10's energies, in the same gap, has (+5/+4) at 0.12 eV; (+4/+2) unsettled at 0.63 eV; (+2/+1) at 0.66 eV; (+1/0) not settled. That study's energy at a charge of +4 isn't plain r²SCAN's, whose self-interaction tends to spread a carrier. The trapped electron's energy is taken from its orbital, as calculated in the same structure without that carrier. Not all of that study's levels are settled.", "At a charge of +3, it has 4 P at 2.39 to 2.47 Å. At a charge of +4, with one unpaired electron and 43% of the atoms' spin on one Ta, it has 4 P at 2.41 to 2.44 Å. At a charge of +2, with one unpaired electron and 44% of the atoms' spin on one Ta, it has 4 P at 2.38 to 2.56 Å. At a charge of +5, it has 4 P at 2.41 Å. At a charge of +1, with two unpaired electrons and 63% of the atoms' spin on one Ta, it has 4 P at 2.46 to 2.49 Å and 1 In at 2.71 Å, and one In atom has moved 2.8 Å away from it.", "At a charge of −1 it can rearrange, but the best such structure that was found misses being stable by 0.76 eV where it comes nearest: it has 3 P at 2.38 to 2.42 Å and 3 In at 2.86 to 2.88 Å, and one P atom has moved 0.9 Å away from it.", "The defect's own relaxation in HSE06 gained 0.00 eV at +5, 0.00 eV at +4, 0.00 eV at +3, 0.00 eV at +2, 0.01 eV at +1, 0.02 eV at 0, 0.02 eV at −1, 0.15 eV at −2 and 0.07 eV at −3. With self-interaction taken out, the study in r²SCAN traps an electron 1.30 eV from the conduction-band bottom, at a charge of +4. Methods can differ by half an eV or more on such a carrier, even on one structure.", "At a charge of +1 the defect can capture a hole from the valence-band top, which frees 0.75 eV. The atoms then rearrange, by 48.7 amu^½ Å in mass-weighted distance, and give 0.30 eV to phonons. An atom moves by 1.5 Å or more, even to the nearest copy of the final structure. Any error in HSE06's gap passes into these energies. So this capture's relaxation may include a step from one well to another, which one pair of parabolas doesn't describe, and no phonon energy, Huang–Rhys factor, barrier or width is given. This isn't the light of a transition within Ta's own d or f shells, which wasn't calculated. This hybrid's light, as it's calculated here, wasn't checked against measurement. In r²SCAN+rVV10 a larger supercell with four k-points makes the relaxation energy 41% lower. If the defect's level is nearly degenerate, those four can hide a real Jahn–Teller distortion, and that cell's value may itself be too low. Neither cell's value is known to be right. This capture's own is the first cell's, so it and the distance, Huang–Rhys factor, barrier and emission that go with it can't be trusted. The zero-phonon line doesn't depend on it. The guest has a host atom's site at a charge of +1 but not at +2, so the zero-phonon line and any relaxation energy include that rearrangement, which a capture may not bring about.", "At a charge of −3 at least one starting structure didn't settle, or moved atoms too far out for this cell, and is left out. Where Ta has a partly filled d or f shell, its levels are less sure, since its starting structures and spins come mostly from semilocal functionals, and a hybrid too can misplace such a shell. That near the valence-band top, and at so high a charge, (+5/+4) may not lie in the gap at all, given the error of the correction for the cell's size. At a charge of +5 the correction for the cell's size is 3.5 eV. It takes the charge as a point, and hasn't been tested here at so high a charge, so what rests on that state is less sure than usual.", "These further numbers aren't settled. By HSE06's own states, at +5, +4, +3, +2, +1, 0, −1, −2 and −3, (+1/0) lies 0.69 eV inside the conduction band.", "The charges +3 and +2 are stable by 0.06 eV at most, which is within this method's error, so they may not all be stable."], "on DD-RSH-CAM": ["Our DFT code then relaxed the perfect cell and 17 of the defect's structures in DD-RSH-CAM, on the same lattice but without dispersion forces. The perfect cell's atoms hardly moved. The valence-band top is the perfect cell's highest level, moved by DD-RSH-CAM's step from its k-point to the true top, and the gap of 1.5 eV is DD-RSH-CAM's by our DFT code. DD-RSH-CAM's share of exact exchange falls from 100% at short range to 10% at long range, which is the inverse of the crystal's electronic permittivity, and is half way between at 0.4 Å.", "At each structure's end our DFT code searched for a lower electronic state, with the net spin free. The atoms were held in that search, so it can miss a state that is lower only once they have moved. For the states that count it found none more than 0.03 eV lower.", "Last, this hybrid relaxed the defect straight from each supplied structure. At +1 that gave the state that counts, whose gain on relaxing is from there.", "With r²SCAN+rVV10, VASP also relaxed the states that are stable or nearly so in a larger supercell, of 128 atoms whose images lie 16.6 Å apart, and corrected them likewise. That changed their energies by −0.35 eV at +5, +0.07 eV at +4, +0.38 eV at +3, +0.19 eV at +2, +0.09 eV at +1, +0.41 eV at 0 and +0.45 eV at −1. In that cell they and the perfect crystal were last relaxed with four k-points in place of one, which by itself changed their energies by up to 0.17 eV, except that a state with a trapped or a widely spread carrier kept one, and takes that change from a state without it. DD-RSH-CAM wasn't run in that cell, and its energies at those charges are given the same changes. A still larger cell might move a level by up to as much again, either way. Any other charge takes the change of the nearest one that was repeated without a trapped carrier. Where its own electron is spread and not trapped, that state takes the change of the one without it.", "As the Fermi level rises through the gap, the defect's charge goes from +5 to +4, then +3, then +2, then +1, then 0. (+5/+4) lies 0.24 eV above the valence-band top and 1.21 eV below the conduction-band bottom. (+4/+3) lies 0.65 eV above the valence-band top and 0.80 eV below the conduction-band bottom. (+3/+2) lies 0.66 eV above the valence-band top and 0.79 eV below the conduction-band bottom. (+2/+1) lies 0.78 eV above the valence-band top and 0.67 eV below the conduction-band bottom. (+1/0) isn't settled: at a charge of 0, a further electron may well be held like the one before it, but this method can't show by how much. It isn't known whether the defect can turn negative.", "Counting from the valence-band top, the study from r²SCAN+rVV10's energies, in HSE06's gap of 1.4 eV, has (+5/+4) at 0.12 eV; (+4/+2) unsettled at 0.63 eV; (+2/+1) at 0.66 eV; (+1/0) not settled. That puts (+5/+4) 1.30 eV and (+2/+1) 0.75 eV below HSE06's conduction-band bottom. That study's energy at a charge of +4 isn't plain r²SCAN's, whose self-interaction tends to spread a carrier. The trapped electron's energy is taken from its orbital, as calculated in the same structure without that carrier. Not all of that study's levels are settled.", "At a charge of +3, it has 4 P at 2.39 to 2.47 Å. At a charge of +4, with one unpaired electron and 44% of the atoms' spin on one Ta, it has 4 P at 2.41 to 2.44 Å. At a charge of +2, with one unpaired electron and 45% of the atoms' spin on one Ta, it has 4 P at 2.37 to 2.56 Å. At a charge of +5, it has 4 P at 2.41 Å. At a charge of +1, with two unpaired electrons and 63% of the atoms' spin on one Ta, it has 4 P at 2.46 to 2.49 Å and 1 In at 2.72 Å, and one In atom has moved 2.8 Å away from it.", "The defect's own relaxation in DD-RSH-CAM gained 0.00 eV at +5, 0.00 eV at +4, 0.00 eV at +3, 0.01 eV at +2, 0.01 eV at +1, 0.01 eV at 0, 0.02 eV at −1, 0.10 eV at −2 and 0.02 eV at −3. With self-interaction taken out, the study in r²SCAN traps an electron 1.30 eV from the conduction-band bottom, at a charge of +4. Methods can differ by half an eV or more on such a carrier, even on one structure.", "At a charge of +1 the defect can capture a hole from the valence-band top, which frees 0.78 eV. The atoms then rearrange, by 48.6 amu^½ Å in mass-weighted distance, and give 0.32 eV to phonons. An atom moves by 1.5 Å or more, even to the nearest copy of the final structure. Any error in DD-RSH-CAM's gap passes into these energies. So this capture's relaxation may include a step from one well to another, which one pair of parabolas doesn't describe, and no phonon energy, Huang–Rhys factor, barrier or width is given. This isn't the light of a transition within Ta's own d or f shells, which wasn't calculated. This hybrid's light, as it's calculated here, wasn't checked against measurement. In r²SCAN+rVV10 a larger supercell with four k-points makes the relaxation energy 41% lower. If the defect's level is nearly degenerate, those four can hide a real Jahn–Teller distortion, and that cell's value may itself be too low. Neither cell's value is known to be right. This capture's own is the first cell's, so it and the distance, Huang–Rhys factor, barrier and emission that go with it can't be trusted. The zero-phonon line doesn't depend on it. The guest has a host atom's site at a charge of +1 but not at +2, so the zero-phonon line and any relaxation energy include that rearrangement, which a capture may not bring about.", "At a charge of −3 at least one starting structure didn't settle, or moved atoms too far out for this cell, and is left out. Where Ta has a partly filled d or f shell, its levels are less sure, since its starting structures and spins come mostly from semilocal functionals, and a hybrid too can misplace such a shell. That near the valence-band top, and at so high a charge, (+5/+4) may not lie in the gap at all, given the error of the correction for the cell's size. At a charge of +5 the correction for the cell's size is 3.5 eV. It takes the charge as a point, and hasn't been tested here at so high a charge, so what rests on that state is less sure than usual.", "These further numbers aren't settled. By DD-RSH-CAM's own states, at +5, +4, +3, +2, +1, 0, −1, −2 and −3, (+1/0) lies 0.73 eV inside the conduction band.", "The charges +3 and +2 are stable by 0.06 eV at most, which is within this method's error, so they may not all be stable."]}, "run_times": ["HSE06 single point, with a search for lower states, in our DFT code (54 atoms): 141 s on 8 vCPUs (AMD EPYC).", "HSE06 relaxation, with a search for lower states, in our DFT code, 18 runs (54 to 55 atoms): 51 to 1,499 s each on 8 vCPUs (AMD EPYC, Intel Xeon).", "HSE06 band edges of the host in our DFT code (2 atoms): 5 s on 16 vCPUs (AMD EPYC).", "DD-RSH-CAM single point, with a search for lower states, in our DFT code (54 atoms): 185 s on 8 vCPUs (AMD EPYC).", "DD-RSH-CAM relaxation, with a search for lower states, in our DFT code, 18 runs (54 to 55 atoms): 76 to 3,470 s each on 8 vCPUs (AMD EPYC, Intel Xeon).", "DD-RSH-CAM band edges of the host in our DFT code (2 atoms): 6 s on 16 vCPUs (AMD EPYC).", "HSE06 relaxation, with a search for lower states, in our DFT code, 2 runs (55 atoms): 21 to 30 s each on one H100.", "HSE06 single point, with a search for lower states, in our DFT code (55 atoms): 21 s on one H100.", "DD-RSH-CAM relaxation, with a search for lower states, in our DFT code, 2 runs (55 atoms): 28 to 36 s each on one H100.", "DD-RSH-CAM single point, with a search for lower states, in our DFT code (55 atoms): 36 s on one H100.", "HSE06 single point of a reference in our DFT code (1 atoms): 13 s on 8 vCPUs (AMD EPYC).", "r²SCAN+rVV10 single point, with a search for lower states, in our DFT code, 5 runs (54 to 55 atoms): 41 to 113 s each on 8 vCPUs (AMD EPYC, Intel Xeon).", "r²SCAN+rVV10 single point of a reference in our DFT code (1 atoms): 4 s on 8 vCPUs (AMD EPYC)."]}